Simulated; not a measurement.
{"step": "RhCp(CO)2* + H* → Rh(CO)2* + CpH*", "covered_by": "H*, 20 in the cell, or 12.7 a nm²", "abbreviations": {"CpH": "cyclopentadiene, C5H6", "Cp": "cyclopentadienyl, C5H5"}, "face": "Rh(111)", "about": "Part of a network of reactions for the thermal atomic layer deposition of Rh on itself. The slab was cut from the crystal at rev-vdW-DF2's lattice (a = 3.811 Å), and is 6.6 Å thick, with its lowest 50% of atoms held. In rev-vdW-DF2's tests of this slab with Cl, CO and an adatom, a finer k-mesh than the energies' moved an energy of adsorption by up to 0.01 eV (0.6%), a wider cell (where the site was the same) by 0.04 eV (2.1%), and more held layers by 0.06 eV (3.0%), where the percentages are of those energies' mean size. The clean slab has no moment in rev-vdW-DF2, but r²SCAN+rVV10 has a magnetic state that is 3 meV an atom lower, which isn't used.", "method": "Plane-wave PAW DFT in our DFT code. rev-vdW-DF2 made the structures and vibrations, from starts that learned potentials proposed, and r²SCAN+rVV10, optB88-vdW and RPBE are single points on those structures. optB88-vdW is close kin to rev-vdW-DF2, so their agreement shows little. RPBE has no dispersion, so it binds large fragments too weakly, to the slab and to each other. A star marks what is adsorbed. Energies are electronic, with no zero-point energy unless they say so. PET-MAD ran with D3 dispersion. The slab is Rh100, with its lowest 50 atoms held, in a cell of 1.57 nm² by 25 Å, with a dipole correction. Its k-mesh is 2×2 shifted for structures and 3×3 for energies, which are extrapolated from a Gaussian smearing of 0.2 eV. Each energy had a search for lower electronic states. rev-vdW-DF2's also tested for a magnet, and the other methods have spin only where it found one. In a bond or a structure the slab's atoms are marked (s) and the layer's (l), and z is from the slab's highest atom under the layer alone. Atoms count as bonded within 1.22 times the sum of their covalent radii plus 0.1 Å, and hollows of different stacking aren't told apart. Wavenumbers are with the slab held still, so by the reduced mass the stretch of a bond to one of its atoms is too low, by up to about half where that atom is much the lighter. The layer is held still too, so the stretch of a heavy atom's bond to one of its light atoms can be several times too low. The layer's copies are spectators, and whatever the equation names is added to them. Every structure has that same count, which stay whole on the slab but are arranged anew, and its energy is taken against the layer alone, as its own search arranged it, which needn't be the lowest way. What is added can squeeze the spectators into the rest of a small cell, which can cost more than on a wide face at this coverage. Only a metal atom that is added, bare or in a complex, may bond to spectators, and not if one of its ligands is their like. Any other bond to one counts as another species, and so as another step. Whether such a layer would form, or last at a process's temperature, isn't tested here. Each reactant and product is at its lowest found, in a cell of its own with the whole layer. But RhCp(CO)2* was sought by landing the free molecule, so a lower form may lie behind a barrier. A path may pass through such a form, and the values still count from the given one.", "the_layer_alone_in_rev-vdW-DF2": {"copies_by_their_bonds": {"H to 3 Rh": 20}}, "search": "The learned potential PET-MAD began 32 scans, and refined the lowest. DFT tried 2 of its lowest paths, and a lower one may exist. Moves between sites, of the spectators too, are taken to be faster than the step.", "known_errors": ["Against 15 barriers of small molecules on Ru, Rh, Ir and NiAl, derived from measurements (three are those of functionals that match molecular beams, one of them RPBE), the mean absolute error was 0.41 eV (46% of the mean size) in rev-vdW-DF2, 0.50 (55%) in r²SCAN+rVV10, 0.35 (39%) in optB88-vdW and 0.16 (18%) in RPBE. On average rev-vdW-DF2 put the 7 from the gas 0.56 eV (77%) too low, the 5 splittings on the surface 0.29 eV (31%) too low and the 3 recombinations 0.28 eV (22%) too high. In rev-vdW-DF2, 29 differences between them of over 0.2 eV (0.87 on average) were 58% off, and 86% had the right sign. So rev-vdW-DF2 missed our pass mark (0.2 eV and 25%, with differences under 50% off and 85% right in sign). RPBE met it. Trends between faces are barely tested. No measured case had a halogen, a precursor or a large ligand, or was on Mo or a silicide.", "In all 26 whole reactions that were checked against tabulated enthalpies (of metal halides, carbonyls and RuO₄), all four methods put the way from the gaseous precursor to the film too far uphill, by a mean 1.6 to 1.9 eV a molecule (47% to 57% of the mean size). Their spread doesn't show this error, and how it's shared among the steps is unknown.", "That check is of clean faces. Among spectators only two values were checked, water's binding among O on Ru and CO's barrier to burning among O on Rh (with 0.44 of a layer, against the measured 0.5), and the mean absolute error was 0.18 eV (20% of the mean size) in rev-vdW-DF2, 0.33 (37%) in r²SCAN+rVV10, 0.18 (21%) in optB88-vdW and 0.27 (30%) in RPBE. These are too few for a pass.", "A lower arrangement may exist. A fragment that is no step's reactant has seldom had such a start.", "Of 161 random states and tops on covered faces, a search twice as long from another seed found one lower by over 0.1 eV for 29 (18%), by 1.12 eV at most, and only a higher one for 25. It found one for 1 of the 2 that had none.", "In 14 random cases with no spin in the narrower cells, VASP's r²SCAN+rVV10 gave the saddles' heights over their two ends within 0.008 eV of this program's on average (1.0% of their mean size), and 0.04 eV at worst."], "outcome": "In DFT a rough band between a minimum of the reactants and one of the products showed no saddle above both, so the top is the highest minimum on it.", "top_above_the_reactants_eV": {"covered": {"rev-vdW-DF2": 2.43, "r²SCAN+rVV10": 2.73, "optB88-vdW": 2.27, "RPBE": 1.91, "range": "0.82 eV, 35% of their mean size (0.46 eV without RPBE)"}}, "rates": {"about": "By transition-state theory, at kT/h over the highest in free energy of the top and the two sides, with no tunnelling, diffusion or count of equivalent paths. Where two fragments meet, a constant is per site, and is to be multiplied by both coverages. The adsorbate's atoms vibrate harmonically on a rigid slab, with imaginary modes and those under 50 cm⁻¹ raised to that, which understates the entropy of what is loosely bound. They leave out the layer's own vibrations and the entropy of its arrangements. The products apart have no energy here, so no rise to them is counted.", "°C": [200, 300, 400], "forward": {"rev-vdW-DF2_zero_point_change_to_the_top_eV": 0.07, "rev-vdW-DF2_prefactor_over_the_top_at_300_°C_per_s": "9.8e+14", "log10_rate_constant_per_s": {"rev-vdW-DF2": [-11.8, -7.0, -3.6], "r²SCAN+rVV10": [-14.9, -9.6, -5.8], "optB88-vdW": [-10.1, -5.6, -2.4], "RPBE": [-6.2, -2.4, 0.3], "range": [8.7, 7.2, 6.1], "range_without_RPBE": [4.8, 4.0, 3.4]}}}, "in_rev-vdW-DF2": {"apart": {"RhCp(CO)2*": "Rh to 3 Rh; C to 1 Rh (×2)", "H*": "H to 3 Rh"}, "along_the_path": {"before": {"eV_against_the_top_on_the_structures_mesh": -1.53, "parting_Rh1–C10_Å": 2.26, "forming_C8–H16_Å": 3.72, "bonded": "Rh to 3 Rh; C to 1 Rh (×2); H to 3 Rh"}, "top": {"eV_against_the_top_on_the_structures_mesh": 0.0, "parting_Rh1–C10_Å": 4.58, "forming_C8–H16_Å": 1.11, "bonded": "Rh to 3 Rh; C to 1 Rh (×2)"}, "after": {"eV_against_the_top_on_the_structures_mesh": 0.0, "parting_Rh1–C10_Å": 4.58, "forming_C8–H16_Å": 1.11, "bonded": "Rh to 3 Rh; C to 1 Rh (×2)"}}, "at_the_top": {"bonds_to_the_slab_Å": {"Rh1–Rh(s)": [2.58, 2.69, 2.73], "C12–Rh(s)": [1.98], "C14–Rh(s)": [1.96]}, "own_bonds_Å": {"C2–C4": 1.46, "C4–C6": 1.36, "C6–C8": 1.5, "C2–C10": 1.36, "C8–C10": 1.5, "Rh1–C12": 1.96, "C12–O13": 1.18, "Rh1–C14": 1.98, "C14–O15": 1.18}, "bader_charge_e": -0.14, "bader_charges_e": {"Rh1": 0.27, "C2": -0.04, "C4": -0.03, "C6": -0.05, "C8": 0.01, "C10": -0.05, "C12": 0.84, "O13": -1.08, "C14": 0.83, "O15": -1.08}, "work_function_eV": {"the_layer_alone": 5.44, "with_it": 5.24}, "wavenumbers_cm-1": "22 33 48 51 69 70 78 90 94 107 157 206 214 327 369 380 391 430 452 511 518 661 700 792 798 873 914 917 925 947 1006 1074 1078 1097 1225 1278 1335 1366 1471 1556 1774 1795 2917 2939 3095 3108 3122 3128", "to_the_nearest_spectators_Å": ["H16–H(l) 2.32", "C12–H(l) 2.42", "Rh1–H(l) 2.65"], "structure_Å": "Rh1 0.00 0.00 2.18; C2 -4.27 1.19 3.67; H3 -3.39 1.83 3.64; C4 -5.64 1.68 3.60; H5 -5.92 2.73 3.51; C6 -6.50 0.63 3.66; H7 -7.59 0.67 3.64; C8 -5.71 -0.63 3.81; H9 -5.95 -1.17 4.75; C10 -4.29 -0.16 3.79; H11 -3.42 -0.82 3.87; C12 1.92 0.39 2.15; O13 2.71 0.37 3.03; C14 0.22 -1.96 2.03; O15 0.27 -2.73 2.92; H16 -5.92 -1.36 3.00; Rh(s) -1.05 0.82 -0.04; Rh(s) 0.32 -1.67 0.09; Rh(s) 1.74 0.77 0.22; H(l) -6.43 -2.33 0.96; H(l) 1.66 2.49 0.97; H(l) -2.36 -0.01 0.98"}}, "notes": ["Some of the clean face's values are from a cell of another width.", "The clean face's top is no saddle."], "doubts": ["Some of these results are doubtful; see the notes after them."], "notes_on_the_results": {"doubts": ["On PET-MAD 7 of 64 starts of RhCp(CO)2* on the clean face broke up, so it may split as it lands. Its state is only the lowest that stayed whole."]}, "run_times": ["a search for a fragment's layers with the learned potential PET-MAD (137 atoms): 1,607 s on 16 vCPUs (AMD EPYC).", "anneals by molecular dynamics, and relaxations with a learned potential, and not DFT (120 atoms): 125 s on one shared H100.", "relaxations with a learned potential, and not DFT (120 atoms): 1 s on one shared H100.", "rev-vdW-DF2 relaxation of a slab in our DFT code, 4 runs (120 atoms): 61 to 103 s each on 16 vCPUs (AMD EPYC).", "rev-vdW-DF2 single point on a slab in our DFT code, with a search for lower electronic states, 4 runs (120 to 136 atoms): 41 to 1,458 s each on 16 vCPUs (AMD EPYC).", "a search for a fragment's poses with the learned potential PET-MAD (115 atoms): 945 s on 16 vCPUs (AMD EPYC).", "a search for a step's saddles with the learned potential PET-MAD, 2 runs (116 to 136 atoms): 2,986 to 4,699 s each on 16 vCPUs (AMD EPYC).", "a search for a fragment's poses among spectators with the learned potential PET-MAD (135 atoms): 998 s on 16 vCPUs (AMD EPYC).", "rev-vdW-DF2 search for a saddle and its ends in our DFT code, with the learned potential PET-MAD choosing the steps (136 atoms): 10,299 s on 16 vCPUs (AMD EPYC).", "r²SCAN+rVV10 single point on a slab in our DFT code, with a search for lower electronic states, 2 runs (120 to 136 atoms): 307 to 748 s each on 16 vCPUs (AMD EPYC).", "optB88-vdW single point on a slab in our DFT code, with a search for lower electronic states, 2 runs (120 to 136 atoms): 83 to 219 s each on 16 vCPUs (AMD EPYC).", "RPBE single point on a slab in our DFT code, with a search for lower electronic states, 2 runs (120 to 136 atoms): 66 to 152 s each on 16 vCPUs (AMD EPYC).", "rev-vdW-DF2 force constants of an adsorbate by finite differences in our DFT code, 3 runs (136 atoms): 1,501 to 1,950 s each on 16 vCPUs (AMD EPYC)."]}